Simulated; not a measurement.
{"formula": "Ca2Pd4As3", "space_group": "I-4m2", "property": "optical response and colour of a metal", "method": {"name": "r²SCAN", "program": "dft", "known_error": "In our tests on 21 metals, its reflectance near 633 nm missed the measured one by 4 percentage points in the median, but by 19 to 28 in copper, TiN and AuAl₂, and in an earlier test by 38 in VN."}, "notes": ["The spectrum is that of independent particles, without local fields or spin–orbit coupling. The free electrons' damping isn't calculated, but taken as 0.1 eV. The transitions between bands are smeared by 0.1 eV, and their lifetimes, which would smooth peaks and dips, are left out.", "A reflectance is a flat surface's at normal incidence, and the colour is that of its mirror reflection in daylight. They and ε are means over polarisations. The film is free-standing and has that mean ε, and the sunlight is AM1.5G. The sphere is far smaller than the wavelength, and a value for a range is a mean over photon energy.", "The lowest plasmon is taken as the first energy at which ε₁ rises through zero with an ε₂ under 2, or under 5 if that zero is sharp. The strongest peak of energy loss can lie far higher. Over 8 eV ε₁ often grazes zero, so the plasmon can be many eV wide, and another zero could have counted. Its energy hasn't been tested against measurement."], "structure": {"cell": {"a": 4.226, "c": 19.886}, "sites": [["Ca", "4e", 0, 0, 0.1278], ["Pd", "4e", 0, 0, 0.3049], ["Pd", "4f", 0, 0.5, 0.0006], ["As", "2c", 0, 0.5, 0.25], ["As", "4e", 0, 0, 0.426]], "relaxed_in": "r²SCAN", "starting_structure": "a calculated one, made by putting other elements into a structure from the Materials Project or the Crystallography Open Database and relaxing it with the learned potential PET-OMat"}, "values": {"unscreened_plasma_energy_of_free_electrons_eV": 3.46, "least_unscreened_plasma_energy_over_polarisations_eV": 2.29, "polarisation_of_plasmon_and_onset": "across c", "lowest_plasmon_eV": 14.04, "interband_onset_eV": null, "reflectance_percent": {"450 nm": 42, "550 nm": 44, "633 nm": 50, "650 nm": 52}, "permittivity_at_633_nm": {"ε1": -2.7, "ε2": 14}, "interband_ε2": {"0.5 eV": 31, "0.75 eV": 28, "1 eV": 27, "1.25 eV": 18, "1.5 eV": 16, "2 eV": 13, "3 eV": 8.6, "5 eV": 5.0}, "plasmonic_quality_−ε1/ε2_at_633_nm": 0.2, "colour_CIELAB": {"L*": 73, "a*": 5, "b*": 3, "C*": 6}, "sunlight_absorbed_by_an_opaque_piece_percent": 48, "daylight_through_a_10_nm_film_percent": 36, "width_of_hyperbolic_range_eV": 0.03, "absorption_of_a_small_sphere_in_water_um2_per_um3": {"400 to 700 nm": 22, "700 to 1350 nm": 7.8}, "mean_interband_ε2_from_800_to_2500_nm": 23}, "ground_state": {"method": "r²SCAN", "program": "dft", "energy_above_hull_meV_per_atom": 9, "magnetic_order": "none"}, "notes_on_the_results": {"notes": ["The free electrons' plasma energy is 3.46 eV (3.9 across c and 2.3 along c). The plasmon is given for light polarised across c, where the crystal conducts best. That polarisation's ε₁ first rises through zero at 1.51 eV, but with an ε₂ of 11 that is too damped to count as a plasmon. The lowest zero that is sharp, or has little loss, is the plasmon at 14.04 eV.", "Up to 8 eV, the mean ε₂ of the transitions between bands has a local peak of 7.7 at 4.0 eV. For light polarised across c, the ε₂ of the transitions between bands is already over 1 at 0.3 eV, the lowest energy that is looked at, so no onset is given. A clear window, in which it stays under 1 just above the plasmon, is looked for only where the plasmon lies under 5 eV.", "At 633 nm, by axis, ε is −1.2 + 11i across c and −5.9 + 21i along c. Depending on the polarisation, it reflects 46% across c and 60% along c, a contrast of 15 points by the unrounded values.", "Between 0.5 and 5 eV, a small sphere of it in water absorbs with its most prominent peak at 3.64 eV, where its cross-section for each volume is 51 μm² per μm³ and ε is −2.4 + 5.8i for the polarisation that absorbs most. The sphere's plasmon needs ε₁ near −3.5 and a small ε₂.", "From 2.24 eV to 3.76 eV, ε₁ is negative for one polarisation and positive for another, and that is the widest of several such stretches. But to count as hyperbolic it has to be larger in size than ε₂ in both, and no such range is 0.05 eV wide. Within that stretch it comes nearest at 2.80 eV, where ε is 2.0 + 8.6i across c and −4.6 + 13i along c."]}, "run_times": {"this_property": ["r²SCAN single point with independent-particle optics (9 atoms, 400 k-points, 200-point k-mesh for the optics, 152 bands, k·p interpolation between the k-points): 2.1 min on 4 vCPUs (AMD EPYC)."]}}